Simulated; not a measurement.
{"formula": "LaBiS", "space_group": "P4/nmm", "property": "phonon-limited electrical resistivity", "method": {"name": "Harmonic phonons and their coupling to the electrons by linear response in PBEsol, with spin–orbit coupling, and then the Boltzmann equation, whose result our own script scales to the converged plasma energy", "program": "dft", "known_error": "In our tests on 16 heavy metals it gave 0.6 to 1.3 times the measured resistivities, and typically 0.85 times."}, "notes": ["The mesh of phonons stands for a supercell 12 Å wide. The electrons' smearing of 0.4 eV, with which the phonons were calculated, can hide a weak charge-density wave. For the sums over the Fermi surface, the phonons and their coupling were interpolated onto a much denser mesh.", "The resistivity that is given without an axis is the inverse of the conductivity's mean over directions, the mean free path is a mean too, and the plasma energy a root mean square.", "In our tests on 19 superconductors, which were without spin–orbit coupling, λ in PBEsol missed the value inferred from experiment by a factor of 1.4 on average.", "It's in PBEsol since we don't run r²SCAN's linear response with spin–orbit coupling."], "caution": "Some of these results are doubtful; see the notes after them.", "structure": {"origin_choice": 2, "cell": {"a": 4.28, "c": 9.083}, "sites": [["La", "2c", 0.25, 0.25, 0.3126], ["Bi", "2a", 0.75, 0.25, 0], ["S", "2c", 0.25, 0.25, 0.6286]], "relaxed_in": "r²SCAN+rVV10", "starting_structure": "a calculated one from the Alexandria database"}, "values": {"resistivity_300K_microohm_cm": 14, "resistivity_by_axis_300K_microohm_cm": {"a": 9.7, "c": 99}, "resistivity_rise_300K_percent_per_K": 0.35, "resistivity_77K_microohm_cm": 2.7, "resistivity_of_8nm_wire_along_best_of_three_axes_300K_microohm_cm": 44, "current_weighted_mean_free_path_300K_nm": 23, "drude_lifetime_300K_fs": 21, "electronic_thermal_conductivity_by_wiedemann_franz_300K_W_per_m_K": 53, "plasma_energy_eV": 4.1, "plasma_energy_by_axis_eV": {"a": 5.0, "c": 1.2}, "root_mean_square_fermi_speed_1e6_m_per_s": 1.04, "states_of_both_spins_at_fermi_level_per_eV_per_atom": 0.16, "electron_phonon_coupling_lambda": 0.18, "transport_electron_phonon_coupling": 0.19, "phonon_energy_below_which_half_of_the_transport_coupling_lies_meV": 13, "phonon_energy_below_which_half_of_the_resistivity_at_77K_lies_meV": 11}, "ground_state": {"method": "r²SCAN+rVV10", "program": "dft", "energy_above_hull_meV_per_atom": 0, "magnetic_order": "none"}, "notes_on_the_results": {"notes": ["The ground state is a semimetal, whose bands overlap by under 0.5 eV, so the values depend strongly on where the functional puts the bands' edges. Two such crystals that we compared with measurements got only about a third of their measured resistivities.", "The values aren't for the structure given, but for the one to which it relaxes again in PBEsol without dispersion forces or spin–orbit coupling, where its volume is 2.7% smaller.", "In μΩ cm, the resistivity is 1207 times the transport coupling, λ_tr, over the square of the plasma energy in eV, times 0.98 for how fully 300 K excites the phonons, and times 1.03 for the rest: the current favours the states that scatter least, and the bands change within kT of the Fermi level. The rise with temperature and the value at 77 K are by Ziman's formula, which at 77 K lay 10 to 80% above the full Boltzmann equation in our tests.", "The wire is a square one along a, the best of three directions at right angles, whose walls scatter every electron diffusely. Wires in other directions may differ: in our two tests on cubic metals, they gave up to 7% more in NiAl, and about twice as much in ReO₃.", "The mean free path isn't scaled to the converged plasma energy, and its convergence with the mesh for the Fermi surface wasn't checked. With an eighth of the points on the mesh for the Fermi surface, the resistivity comes out 1% lower, and the wire's differs by 1%. The full mesh's density of states is within 3% of the converged one. The phonons' own mesh wasn't refined. At q = (0, 0, 0.5), q = (0.5, 0, 0.5) and q = (0.5, 0.5, 0.5) in the reciprocal axes of the cell that is given, where a distortion would double the primitive cell, the phonons are merely interpolated, so an instability there could be missed.", "The remaining notes are on the crystal's structure and ground state.", "Spin–orbit coupling takes the ground state's density of states at the Fermi level from 0.11 to 0.16 per eV per atom."]}, "run_times": {"this_property": ["PBEsol single point, 2 runs (6 atoms): 5 s (64 k-points) and 14 s (512 k-points) on 4 vCPUs (Intel Xeon).", "PBEsol relaxation (6 atoms, 216 k-points, 6 steps): 15 s on 4 vCPUs (Intel Xeon).", "PBEsol+SOC DFPT electron–phonon coupling with its ground state, Boltzmann resistivity and Eliashberg equations (6 atoms, 216 k-points, 8-point q-mesh, 4,096-point fine k- and q-mesh): 1.8 h on 60 vCPUs (Intel Xeon).", "Together these used 106 vCPU-hours."]}}